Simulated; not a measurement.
{"formula": "Zr3Fe2Co", "space_group": "Cmmm", "property": "Bader charges", "method": {"name": "r²SCAN, with Bader's analysis of the density", "program": "our DFT code", "known_error": "In our tests on over 100 crystals, our DFT code's and VASP's mean charges of an element differed by 0.01 e in the median, and by about 0.3 e at most, in perchlorates, where our DFT code's match a calculation with all the electrons."}, "notes": ["A Bader charge is not an oxidation state: in a salt it's usually smaller, and in an alloy it also counts how the atoms share the space.", "Our own script averages the atoms' charges, and gives any maximum of the density on a bond between two like atoms of a non-metal or metalloid to those atoms.", "Electrons between the atoms, as in an electride, count as an atom's unless the density has a maximum there.", "The remaining notes are on the crystal's structure and ground state.", "r²SCAN puts the magnetic metals Cr, Fe and Co too low in energy beside many of their compounds, so one that has been made can seem unstable, most of all where that element is among its competing phases.", "r²SCAN can give a metal moments that are too large, or that the real one lacks, and can choose the wrong order."], "structure": {"cell": {"a": 4.528, "b": 13.582, "c": 3.197}, "sites": [["Zr", "2a", 0, 0, 0], ["Zr", "4i", 0, 0.3321, 0], ["Fe", "4j", 0, 0.1657, 0.5], ["Co", "2c", 0.5, 0, 0.5]], "relaxed_in": "r²SCAN", "starting_structure": "a calculated one from the Alexandria database"}, "values": {"mean_charges_e": {"Zr": 1.28, "Fe": -1.26, "Co": -1.3}, "mean_basin_volumes_Å3": {"Zr": 14.5, "Fe": 18.2, "Co": 18.4}}, "ground_state": {"method": "r²SCAN", "program": "our DFT code", "energy_above_hull_meV_per_atom": 78, "magnetic_order": "ferromagnetic"}, "run_times": {"this_property": ["Our DFT code, r²SCAN single point with Bader charges (6 atoms, 960 k-points, spin-polarised): 3.3 min on 4 vCPUs (Intel Xeon)."]}}